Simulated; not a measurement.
{"formula": "Ca10V6O25", "space_group": "P-6", "property": "electronic permittivity and Born charges", "method": {"name": "HSE06 perturbation theory, with the ions held, on the structure from r²SCAN", "program": "dft", "known_error": "In our tests of HSE06 on 19 crystals without moments, the electronic permittivity was typically 2% from the measured one, and at worst 35% too low."}, "notes": ["The indices and the reflectance, at normal incidence, hold well below the gap and above the vibrations, and the polarisability is by Clausius and Mossotti's relation. A single permittivity is a mean over directions, and the single index and the reflectance follow from the mean electronic permittivity. The principal indices are listed lowest first, and the birefringence is their spread.", "Tensors have x along a and y in the plane of a and b, and a Born tensor is that of the atom at its site's listed position, with a row for each direction of the field. An element's sites are numbered in the structure's order.", "The structure's stability wasn't tested in HSE06.", "The remaining notes are on the crystal's structure and ground state.", "In our tests on thirteen oxides of pentavalent V, the gap in r²SCAN was from 13% narrower than the measured one to 30% wider, and more often wider."], "caution": "The crystal's structure or ground state is in some doubt; see the notes after the results.", "structure": {"cell": {"a": 9.943, "c": 6.86}, "sites": [["Ca", "2g", 0, 0, 0.2448], ["Ca", "2h", "1/3", "2/3", 0.2513], ["Ca", "3j", 0.459, 0.1013, 0], ["Ca", "3k", 0.3834, 0.3233, 0.5], ["V", "3j", 0.0863, 0.7201, 0], ["V", "3k", 0.0263, 0.3045, 0.5], ["O", "1e", "2/3", "1/3", 0], ["O", "3j", 0.0243, 0.8506, 0], ["O", "3j", 0.19, 0.4749, 0], ["O", "3k", 0.076, 0.8802, 0.5], ["O", "3k", 0.1581, 0.4982, 0.5], ["O", "6l", 0.0216, 0.6003, 0.1979], ["O", "6l", 0.3436, 0.097, 0.3069]], "relaxed_in": "r²SCAN", "starting_structure": "a calculated one from the Alexandria database"}, "values": {"electronic_permittivity": 3.21, "refractive_index": 1.79, "principal_refractive_indices": [1.781, 1.796, 1.796], "birefringence": 0.015, "reflectance_below_the_gap": 0.08, "electronic_polarisability_Å3_per_formula_unit": 59.5, "electronic_permittivity_tensor": [[3.23, 0, 0], [0, 3.23, 0], [0, 0, 3.17]], "born_charges_e": [{"site": "Ca1", "mean": 2.6, "tensor": [[2.56, -0.19, 0], [0.19, 2.56, 0], [0, 0, 2.67]]}, {"site": "Ca2", "mean": 2.54, "tensor": [[2.53, -0.22, 0], [0.22, 2.53, 0], [0, 0, 2.54]]}, {"site": "Ca3", "mean": 2.48, "tensor": [[2.43, 0.1, 0], [0.09, 2.77, 0], [0, 0, 2.25]]}, {"site": "Ca4", "mean": 2.55, "tensor": [[2.11, 0.01, 0], [-0.2, 2.69, 0], [0, 0, 2.83]]}, {"site": "V1", "mean": 3.56, "tensor": [[3.83, -0.35, 0], [-0.53, 3.46, 0], [0, 0, 3.39]]}, {"site": "V2", "mean": 3.46, "tensor": [[3.16, 0.26, 0], [0.2, 3.95, 0], [0, 0, 3.29]]}, {"site": "O1", "mean": -2.36, "tensor": [[-2.84, 0.17, 0], [-0.17, -2.84, 0], [0, 0, -1.41]]}, {"site": "O2", "mean": -1.98, "tensor": [[-2.51, 1.46, 0], [1.37, -2.15, 0], [0, 0, -1.28]]}, {"site": "O3", "mean": -1.77, "tensor": [[-2.33, 0.93, 0], [0.98, -1.94, 0], [0, 0, -1.05]]}, {"site": "O4", "mean": -1.83, "tensor": [[-2.76, -0.71, 0], [-0.72, -1.62, 0], [0, 0, -1.13]]}, {"site": "O5", "mean": -1.98, "tensor": [[-1.14, -0.53, 0], [-0.53, -3.53, 0], [0, 0, -1.26]]}, {"site": "O6", "mean": -1.84, "tensor": [[-1.09, 0.01, 0.22], [0.08, -1.75, 0.75], [0.25, 0.88, -2.68]]}, {"site": "O7", "mean": -1.72, "tensor": [[-1.05, 0.16, 0.2], [0.13, -1.78, 0.87], [0.26, 0.98, -2.35]]}]}, "ground_state": {"method": "r²SCAN", "program": "dft", "energy_above_hull_meV_per_atom": 0, "magnetic_order": "none"}, "notes_on_the_results": {"notes": ["The remaining notes are on the crystal's structure and ground state.", "Learned potentials relaxed some other structures of this formula and put them higher, and DFT didn't calculate them, so one may still be lower."]}, "run_times": {"this_property": ["HSE06 single point (41 atoms, 12 k-points): 55 s on 16 vCPUs (AMD EPYC).", "HSE06 DFPT permittivity and Born charges with their ground state (41 atoms, 12 k-points, further k-points of its own for the field's response): 2.1 min on 32 vCPUs (Intel Xeon).", "Together these used 82 vCPU-minutes."]}}